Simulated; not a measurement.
{"material": "amorphous Al₄₂Si₂₇B₁₈P₁₃ oxide", "family": "silicate glasses and oxynitrides", "design": {"base": "Al", "second": "P", "second_percent": 13, "third": "Si", "third_percent": 27, "fourth": "B", "fourth_percent": 18, "nitrogen": 0}, "nominal_atomic_percent": {"Al": 15.19, "B": 6.51, "O": 63.83, "P": 4.7, "Si": 9.76}, "method": "One cell of this glass, which learned potentials quenched from the melt and DFT then relaxed. One cell's values scatter about the glass's. Springs kept the hot anions from pairing. So fast a quench leaves more disorder than a real glass has, and the composition may really crystallise or unmix. VASP then calculated the cells in r²SCAN+rVV10 at one k-point, without spin. A cell counts as relaxed if no force is over 0.15 eV/Å. A learned potential proposes how the ions follow a strain or a field, and directions in which it slides are pinned. That can leave one cell's modulus a fifth too high. The moduli are Voigt's averages, an upper bound. Neighbours are counted within 1.32 times the cation's usual distance to its three nearest anions, and their means are over the cations. The mean bond length averages each kind of bond's median. The formation energy is from the elements' crystals and molecules, whose runs had their own cutoff and k-meshes, with no correction. The electrons' responses are plain r²SCAN's. The spectrum is of independent electrons on a finer mesh, with the empty bands raised by HSE06's shift. Tauc's line is fitted where α is 30,000 to 200,000 per cm, and no gap is given where it ends well below the cells' lowest transitions. The index is at 633 nm, from ε∞ in a finite field, with that spectrum's dispersion.", "check_against_measurements": {"summary": "Against measurements on dense films and bulk glasses of oxides and oxynitrides, this method's mean error, and its root-mean-square error in a change, were: density 1% low and 5% (45 cases); Young's modulus 18% low and 21% (29 cases); index 1% high and 3% (34 cases); dielectric constant κ 3% low and 37% (76 cases); Tauc gap 13% low and 23% (31 cases, and 1 with no value). Over amorphous materials of all sorts, they were 1% high and 2% for 50 bond lengths, and 1% high and 13% for 53 coordination numbers. No formation energy or thermal conductivity was compared.", "properties": {"density": {"bar": "met", "least_change_taken_as_resolved": "12%"}, "Young's modulus": {"bar": "missed, with an error in a change of 21% (23% among films), against a bar of 11% and 64% for predicting no change", "least_change_taken_as_resolved": "26%"}, "refractive index": {"bar": "missed, with an error in a change of 4.1% among films, against a bar of 3.5% and 19% for predicting no change", "least_change_taken_as_resolved": "7%"}, "dielectric constant κ": {"bar": "missed, with an error in a change of 37% (45% among films), against a bar of 15% and 90% for predicting no change", "least_change_taken_as_resolved": "57%"}, "Tauc gap": {"bar": "missed, with an error in a change of 23%, against a bar of 9% and 39% for predicting no change", "least_change_taken_as_resolved": "26%"}, "mean bond length": {"bar": "missed, with an error in a change of 2.7% among films, against a bar of 2% and 22% for predicting no change", "least_change_taken_as_resolved": "4%"}, "mean coordination number": {"bar": "missed, with an error in a change of 13% (15% among films), against a bar of 10% and 69% for predicting no change", "least_change_taken_as_resolved": "17%"}}}, "atoms_in_the_cell": {"Al": 15, "B": 7, "O": 63, "P": 4, "Si": 10}, "density_g_per_cm3": 2.385, "youngs_modulus_gpa": 61.91, "mean_coordination": 3.917, "mean_bond_length_angstrom": 1.64, "formation_energy_ev_per_atom": -2.902, "static_dielectric_constant": 4.74, "refractive_index": 1.515, "tauc_gap_ev": 6.97, "bulk_modulus_gpa": 40.717, "shear_modulus_gpa": 24.832, "electronic_dielectric_constant": 2.268, "hse06_gap_between_levels_at_gamma_ev": 6.3, "failures": [], "structure_from_the_learned_potential": {"cubic_cell_side_angstrom": 10.955, "positions_angstrom": {"Al": [[9.407, 2.156, 7.192], [8.306, 7.379, 1.618], [6.219, 1.457, 5.355], [5.2, 7.217, 1.085], [4.152, 3.36, 1.582], [10.221, 8.476, 5.96], [0.891, 5.835, 4.846], [3.5, 9.769, 3.367], [0.2, 0.177, 10.528], [3.607, 7.175, 9.347], [0.968, 2.309, 3.896], [7.896, 6.52, 10.064], [9.053, 10.431, 2.12], [0.505, 2.855, 9.532], [10.51, 8.528, 0.038]], "B": [[5.273, 7.685, 3.819], [6.508, 9.66, 1.474], [10.431, 7.299, 3.48], [1.853, 1.506, 1.257], [0.249, 3.903, 5.929], [8.931, 4.193, 8.496], [4.636, 1.686, 8.857]], "O": [[0.023, 8.055, 7.42], [7.764, 9.153, 1.716], [6.525, 7.374, 4.232], [6.487, 0.091, 1.39], [5.429, 8.914, 1.404], [7.047, 5.739, 6.144], [9.753, 8.01, 2.597], [0.658, 3.88, 4.551], [10.937, 2.741, 6.531], [10.094, 10.116, 0.723], [9.725, 3.74, 2.063], [0.036, 0.908, 4.271], [6.544, 3.146, 5.548], [10.243, 10.232, 5.995], [6.499, 0.939, 3.702], [4.335, 0.22, 2.656], [4.711, 6.75, 2.836], [6.721, 0.311, 6.524], [9.154, 7.408, 0.001], [9.023, 10.399, 3.882], [0.756, 2.127, 2.119], [4.498, 1.245, 5.618], [4.612, 8.74, 4.206], [8.666, 7.798, 5.708], [3.645, 7.346, 0.224], [2.731, 10.559, 4.769], [4.98, 8.225, 8.886], [5.55, 2.315, 1.844], [5.947, 1.302, 8.882], [2.941, 2.209, 1.216], [2.592, 8.822, 2.253], [1.862, 10.026, 7.707], [2.621, 2.026, 4.244], [2.242, 1.312, 6.578], [8.689, 4.333, 4.547], [0.161, 9.526, 9.592], [2.292, 6.168, 2.056], [8.397, 5.058, 9.326], [3.786, 5.545, 8.904], [8.425, 3.788, 7.19], [2.608, 6.034, 4.597], [9.076, 1.223, 1.961], [3.913, 4.274, 3.023], [6.765, 6.756, 0.475], [6.23, 8.238, 6.711], [9.971, 3.353, 8.757], [6.902, 9.826, 8.637], [8.938, 1.375, 5.591], [2.101, 7.789, 8.95], [0.941, 1.174, 8.967], [0.945, 7.688, 0.505], [4.32, 2.989, 8.95], [4.189, 4.403, 0.214], [0.2, 7.671, 4.608], [8.538, 1.06, 8.287], [3.639, 0.726, 8.738], [7.363, 7.434, 8.707], [1.912, 3.783, 9.747], [10.535, 2.016, 10.884], [10.536, 5.877, 3.43], [8.174, 5.834, 2.411], [1.577, 0.379, 0.612], [0.239, 5.191, 6.357]], "P": [[6.336, 8.444, 8.247], [9.768, 0.273, 4.931], [5.661, 0.933, 2.437], [3.062, 1.004, 5.28]], "Si": [[3.505, 4.188, 9.709], [7.18, 7.298, 5.715], [2.307, 7.595, 1.273], [7.061, 0.446, 8.058], [1.049, 8.796, 8.37], [10.137, 2.282, 1.504], [2.194, 0.587, 8.043], [7.609, 4.274, 5.787], [9.21, 4.874, 3.107], [3.337, 5.725, 3.212]]}}, "structure_relaxed_by_dft": {"cubic_cell_side_angstrom": 10.965, "positions_angstrom": {"Al": [[9.413, 2.154, 7.194], [8.324, 7.391, 1.618], [6.209, 1.457, 5.356], [5.209, 7.21, 1.102], [4.144, 3.353, 1.591], [10.245, 8.477, 5.962], [0.895, 5.838, 4.857], [3.5, 9.777, 3.371], [0.186, 0.179, 10.525], [3.626, 7.189, 9.366], [0.97, 2.319, 3.892], [7.909, 6.527, 10.077], [9.052, 10.457, 2.109], [0.495, 2.86, 9.535], [10.524, 8.537, 0.042]], "B": [[5.269, 7.695, 3.834], [6.515, 9.655, 1.502], [10.447, 7.307, 3.486], [1.851, 1.497, 1.259], [0.262, 3.908, 5.951], [8.925, 4.194, 8.5], [4.635, 1.694, 8.855]], "O": [[0.027, 8.065, 7.429], [7.782, 9.16, 1.727], [6.531, 7.396, 4.237], [6.495, 0.081, 1.41], [5.442, 8.899, 1.456], [7.055, 5.746, 6.147], [9.782, 8.014, 2.588], [0.67, 3.886, 4.563], [10.951, 2.742, 6.549], [10.09, 10.13, 0.711], [9.739, 3.751, 2.073], [0.037, 0.923, 4.28], [6.534, 3.144, 5.555], [10.257, 10.233, 5.98], [6.5, 0.95, 3.705], [4.346, 0.21, 2.669], [4.714, 6.746, 2.849], [6.731, 0.309, 6.512], [9.173, 7.41, 0.001], [9.043, 10.422, 3.869], [0.75, 2.131, 2.118], [4.493, 1.221, 5.607], [4.592, 8.739, 4.223], [8.695, 7.792, 5.689], [3.658, 7.351, 0.233], [2.714, 10.574, 4.759], [5.004, 8.215, 8.888], [5.542, 2.306, 1.844], [5.952, 1.316, 8.857], [2.944, 2.193, 1.237], [2.595, 8.83, 2.254], [1.848, 10.045, 7.698], [2.62, 2.025, 4.242], [2.246, 1.315, 6.573], [8.686, 4.329, 4.551], [0.171, 9.532, 9.604], [2.295, 6.174, 2.061], [8.376, 5.066, 9.314], [3.787, 5.555, 8.921], [8.435, 3.781, 7.183], [2.609, 6.048, 4.605], [9.077, 1.234, 1.955], [3.908, 4.27, 3.031], [6.777, 6.777, 0.474], [6.268, 8.244, 6.725], [9.971, 3.36, 8.769], [6.89, 9.844, 8.636], [8.955, 1.37, 5.595], [2.131, 7.827, 8.96], [0.933, 1.179, 8.969], [0.95, 7.697, 0.504], [4.317, 2.998, 8.964], [4.178, 4.399, 0.225], [0.214, 7.679, 4.615], [8.554, 1.045, 8.285], [3.633, 0.736, 8.737], [7.398, 7.47, 8.732], [1.905, 3.784, 9.76], [10.546, 2.023, 10.891], [10.538, 5.878, 3.458], [8.181, 5.852, 2.418], [1.557, 0.377, 0.609], [0.249, 5.2, 6.375]], "P": [[6.358, 8.452, 8.258], [9.783, 0.273, 4.929], [5.664, 0.931, 2.442], [3.057, 1.002, 5.275]], "Si": [[3.501, 4.195, 9.723], [7.202, 7.304, 5.712], [2.315, 7.602, 1.271], [7.066, 0.447, 8.05], [1.057, 8.809, 8.376], [10.144, 2.293, 1.502], [2.188, 0.594, 8.042], [7.606, 4.272, 5.792], [9.211, 4.881, 3.116], [3.339, 5.727, 3.221]]}}, "run_times": ["melt and quench on the learned potential PET-MAD-S 1.6 (with VASP's single points, to correct its pressure), 6 runs (97 to 100 atoms): 5,549 to 6,974 s each on 4 vCPUs (AMD EPYC).", "r²SCAN+rVV10 relaxation in VASP, 6 runs (97 to 100 atoms): 291 to 485 s each on 16 vCPUs (AMD EPYC, Intel Xeon).", "r²SCAN response to a field in VASP, 4 runs (97 to 100 atoms): 605 to 1,773 s each on 16 vCPUs (AMD EPYC, Intel Xeon).", "r²SCAN response to a field in VASP (again, by damped steps, as the Born charges had missed their sum rule), 2 runs (99 to 100 atoms): 1,755 to 1,814 s each on 16 vCPUs (AMD EPYC).", "r²SCAN+rVV10 force constants in VASP, 4 runs (97 to 100 atoms): 404 to 825 s each on 16 vCPUs (AMD EPYC).", "r²SCAN+rVV10 elastic constants in VASP, 6 runs (97 to 100 atoms): 605 to 987 s each on 16 vCPUs (AMD EPYC, Intel Xeon).", "HSE06 levels in VASP, 4 runs (97 to 100 atoms): 120 to 152 s each on 16 vCPUs (AMD EPYC, Intel Xeon).", "r²SCAN optical spectrum in VASP, 4 runs (97 to 100 atoms): 331 to 544 s each on 16 vCPUs (AMD EPYC, Intel Xeon)."]}